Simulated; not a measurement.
{"formula": "Ti6BiN", "space_group": "R-3m", "property": "Bader charges", "method": {"name": "r²SCAN, with Bader's analysis of the density", "program": "our DFT code", "known_error": "In our tests on over 100 crystals, our DFT code's and VASP's mean charges of an element differed by 0.01 e in the median, and by about 0.3 e at most, in perchlorates, where our DFT code's match a calculation with all the electrons."}, "notes": ["A Bader charge is not an oxidation state: in a salt it's usually smaller, and in an alloy it also counts how the atoms share the space.", "Our own script averages the atoms' charges, and gives any maximum of the density on a bond between two like atoms of a non-metal or metalloid to those atoms.", "Electrons between the atoms, as in an electride, count as an atom's unless the density has a maximum there.", "The values leave out spin–orbit coupling."], "structure": {"cell": {"a": 8.053, "c": 7.013}, "sites": [["Ti", "18h", 0.1269, 0.8731, 0.6489], ["Bi", "3a", 0, 0, 0], ["N", "3b", 0, 0, 0.5]], "relaxed_in": "r²SCAN", "starting_structure": "a calculated one from the Alexandria database"}, "values": {"mean_charges_e": {"Ti": 0.62, "Bi": -1.58, "N": -2.13}, "mean_basin_volumes_Å3": {"Ti": 14.9, "Bi": 29.3, "N": 12.3}}, "ground_state": {"method": "r²SCAN", "program": "our DFT code", "energy_above_hull_meV_per_atom": 74, "magnetic_order": "none"}, "run_times": {"this_property": ["Our DFT code, r²SCAN single point with Bader charges (8 atoms, 800 k-points): 30 s on 4 vCPUs (AMD EPYC)."]}}